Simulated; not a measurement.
{"formula": "NaPb2ScCl8", "space_group": "P2/m", "property": "electric field gradients and quadrupole couplings", "method": {"name": "r²SCAN+rVV10", "program": "dft", "known_error": "In our tests on 74 crystals, 83 quadrupole couplings of various elements lay typically 10% from the measured ones, and within 25% four times in five, though small ones can be far off."}, "notes": ["The gradients are for atoms at rest. Vzz is the tensor's principal value of largest size. A coupling is the size of eQVzz/h, for the isotope's tabulated quadrupole moment Q (Stone, IAEA, INDC(NDS)-0833, 2021). A site's number counts its element's sites in the structure's order.", "Spin–orbit coupling is left out, which can move the gradients at and beside Pb. In our tests it moved some heavy elements' by next to nothing, and Bi's in Bi₂Se₃ by over half.", "We haven't compared a gradient at Pb with measurement, so the known error doesn't cover it.", "The remaining notes are on the crystal's structure and ground state.", "The gap of a halide in r²SCAN+rVV10 is typically 25 to 35% too narrow, by our tests.", "With spin–orbit coupling a gap in r²SCAN+rVV10 is usually too narrow, so it needn't be nearer the real one than the gap without."], "caution": "Some of these results are doubtful; see the notes after them.", "structure": {"cell": {"a": 6.236, "b": 8.215, "c": 6.558, "beta": 90.47}, "sites": [["Na", "1a", 0, 0, 0], ["Pb", "2l", 0.5, 0.2515, 0.5], ["Sc", "1b", 0, 0.5, 0], ["Cl", "2m", 0.2534, 0, 0.6581], ["Cl", "2n", 0.2116, 0.5, 0.6794], ["Cl", "4o", 0.2322, 0.2769, 0.1377]], "relaxed_in": "r²SCAN+rVV10", "starting_structure": "a calculated one from the Alexandria database"}, "values": {"sites": {"Na": {"Vzz_1e21_V_per_m2": 0.47, "asymmetry": 0.18, "isotope": "23Na", "quadrupole_coupling_size_MHz": 1.17, "highest_NQR_line_MHz": 0.589}, "Pb": {"Vzz_1e21_V_per_m2": 6.61, "asymmetry": 0.97}, "Sc": {"Vzz_1e21_V_per_m2": -0.53, "asymmetry": 0.61, "isotope": "45Sc", "quadrupole_coupling_size_MHz": 2.84, "highest_NQR_line_MHz": 0.585}, "Cl1": {"Vzz_1e21_V_per_m2": -7.1, "asymmetry": 0.05, "Vzz_axis": "at 73° to its shortest bond (to Na)", "isotope": "35Cl", "quadrupole_coupling_size_MHz": 14.0, "highest_NQR_line_MHz": 7.01}, "Cl2": {"Vzz_1e21_V_per_m2": 7.18, "asymmetry": 0.86, "Vzz_axis": "towards a neighbouring Sc", "isotope": "35Cl", "quadrupole_coupling_size_MHz": 14.2, "highest_NQR_line_MHz": 7.91}, "Cl3": {"Vzz_1e21_V_per_m2": 7.17, "asymmetry": 0.73, "Vzz_axis": "at 20° to its shortest bond (to Sc)", "isotope": "35Cl", "quadrupole_coupling_size_MHz": 14.2, "highest_NQR_line_MHz": 7.68}}}, "ground_state": {"method": "r²SCAN+rVV10", "program": "dft", "energy_above_hull_meV_per_atom": 53, "magnetic_order": "none"}, "notes_on_the_results": {"notes": ["By Löwdin's projections, Cl1's p orbital along the axis of Vzz holds 1.94 electrons, and the two across it 1.79 each on average; Cl2's p orbital along the axis of Vzz holds 1.74 electrons, and the two across it 1.87 each on average; Cl3's p orbital along the axis of Vzz holds 1.75 electrons, and the two across it 1.89 each on average. These counts move charge from anions to cations, so they compare only between sites with like neighbours, and to about 0.03 electron. In our tests an imbalance of under 0.2 electron followed the gradient poorly.", "Where the asymmetry is near 1, Vzz's sign and axis say little."]}, "run_times": {"this_property": ["r²SCAN+rVV10 single point with electric field gradients (12 atoms, 108 k-points): 12 s on 16 vCPUs (Intel Xeon).", "r²SCAN+rVV10 single point (12 atoms, 108 k-points): 11 s on 16 vCPUs (Intel Xeon).", "Together these used 6.1 vCPU-minutes."]}}